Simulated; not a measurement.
{"formula": "Ni5IrCu2", "space_group": "Immm", "property": "relaxed structure and formation energy", "method": {"name": "r²SCAN", "program": "dft", "known_error": "On magnetic metals in our tests, it missed measured formation enthalpies by 0.08 eV per atom and volumes by 2% on average. Its competing phases and elements may have used any of our builds. Put on one zero, their energies agreed within 0.13 meV per atom in nine of ten, but about one magnetic run in fifty ended in another state."}, "notes": ["A learned potential took the relaxation's first steps, and DFT finished it. No distortion of lower symmetry was looked for, except any that an order of spins or orbitals brings, so the crystal may be unstable against one.", "The values with spin–orbit coupling rest on a further run, with no atom moved and the spins started along c. All the others leave it out.", "The hull is built from a list of measured and predicted phases of these elements, in the same method. Most of those were relaxed by a learned potential and then loosely by DFT, which in a few left the potential's cell as it was.", "In our tests the cohesive energies of 22 transition metals missed by 0.4 eV per atom on average, and a compound carries its elements' errors in proportion.", "The states at the Fermi level are averaged over about 0.1 eV.", "A label such as Ni1 counts that element's sites, in the structure's order.", "The formation energy is relative to ferromagnetic fcc Ni, fcc Ir and fcc Cu.", "Our list of phases has no other structure of this formula, so none was compared.", "r²SCAN can give a metal moments that are too large, or that the real one lacks, and can choose the wrong order."], "structure": {"cell": {"a": 5.027, "b": 5.063, "c": 7.106}, "sites": [["Ni", "2a", 0, 0, 0], ["Ni", "8k", 0.25, 0.25, 0.25], ["Ir", "2b", 0, 0.5, 0.5], ["Cu", "2c", 0.5, 0.5, 0], ["Cu", "2d", 0.5, 0, 0.5]], "relaxed_in": "r²SCAN", "before_relaxation": {"source": "a calculated one from the Alexandria database", "space_group": "Immm", "cell": {"a": 5.072, "b": 5.099, "c": 7.177}, "sites": [["Ni", "2a", 0, 0, 0], ["Ni", "8k", 0.25, 0.25, 0.25], ["Ir", "2b", 0, 0.5, 0.5], ["Cu", "2c", 0.5, 0.5, 0], ["Cu", "2d", 0.5, 0, 0.5]]}}, "values": {"formation_energy_eV_per_atom": 0.039, "energy_above_hull_meV_per_atom": 45, "cohesive_energy_eV_per_atom": 4.73, "band_gap_eV": 0.0, "states_at_fermi_level_per_eV_per_atom": 0.93, "unenhanced_sommerfeld_coefficient_mJ_per_K2_per_mol_of_atoms": 2.18, "density_g_per_cm3": 11.25, "volume_Å3_per_atom": 11.3, "magnetic_order": "ferromagnetic", "kind_of_order_is_decided_in_this_method": true, "net_moment_μB_per_formula_unit": 3.86, "formation_energy_with_spin_orbit_eV_per_atom": 0.034, "band_gap_with_spin_orbit_eV": 0.0, "states_at_fermi_level_with_spin_orbit_per_eV_per_atom": 0.96, "dimensions_of_bonding": 3, "is_polar": false, "nearest_neighbours_Å": {"Cu–Cu": 2.51, "Ni–Ir": 2.51, "Ni–Ni": 2.51}, "neighbours": {"Ni1": "2 Ir at 2.51 Å, 8 Ni at 2.52 Å and 2 Cu at 2.53 Å [cuboctahedron]", "Ni2": "6 Ni (2 at 2.51, 2 at 2.52 and 2 at 2.53 Å), 2 Ir at 2.52 Å and 4 Cu at 2.52 Å [cuboctahedron]", "Ir": "10 Ni (2 at 2.51 and 8 at 2.52 Å) and 2 Cu at 2.53 Å [cuboctahedron]", "Cu1": "2 Cu at 2.51 Å, 8 Ni at 2.52 Å and 2 Ir at 2.53 Å [cuboctahedron]", "Cu2": "2 Cu at 2.51 Å and 10 Ni (8 at 2.52 and 2 at 2.53 Å) [cuboctahedron]"}, "lowest_mixture_of_other_formulas": [{"formula": "Ni", "share_of_atoms": 0.5}, {"formula": "NiIr", "space_group": "I4_1/amd", "share_of_atoms": 0.25, "formation_energy_eV_per_atom": -0.021, "structure_is_from": "Alexandria"}, {"formula": "Cu", "share_of_atoms": 0.25}], "energy_above_that_mixture_meV_per_atom": 45}, "run_times": {"relaxation_and_ground_state": ["The learned potential PET-OMat, first guess at the structure, which DFT may not use (8 atoms): 7 s on 4 vCPUs (AMD EPYC).", "r²SCAN single point, 10 runs (8 atoms): from 11 s (7×7×7 k-mesh, light settings) to 36 s (7×7×7 k-mesh, spin-polarised, light settings) on 4 vCPUs (Intel Xeon), summing to 3.8 min.", "r²SCAN single point, 6 runs (spin-polarised): from 23 s (16 atoms, 192 k-points, light settings) to 82 s (16 atoms, 500 k-points) on 16 vCPUs (Intel Xeon), summing to 4.0 min.", "r²SCAN relaxation, 3 runs (spin-polarised): from 26 s (8 atoms, 432 k-points, 4 steps) to 3.4 min (16 atoms, 216 k-points, 8 steps) on 16 vCPUs (Intel Xeon), summing to 5.5 min.", "r²SCAN single point, 4 runs (16 atoms, 192 k-points, spin-polarised, light settings): 2.3 to 3.4 min each on 16 vCPUs (Intel Xeon), summing to 11 min.", "r²SCAN single point with band energies (8 atoms, 10×10×10 k-mesh, bands at 371 k-points, spin-polarised): 45 s on 16 vCPUs (Intel Xeon).", "r²SCAN single point with density of states (8 atoms, 192 k-points, 1,536-point k-mesh for the density of states, spin-polarised): 10 s on 16 vCPUs (AMD EPYC).", "r²SCAN+SOC single point with density of states (8 atoms, 192 k-points, 1,536-point k-mesh for the density of states): 21 s on 16 vCPUs (AMD EPYC).", "Together these used 6.0 vCPU-hours."]}}